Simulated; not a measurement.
{"formula": "GaAlN2", "space_group": "Pmc2_1", "property": "point defect", "of": {"defect": "Ga vacancy"}, "method": {"name": "HSE06 supercell at one k-point, with the atoms held where r²SCAN left them after a search in PBEsol, and corrected for its size", "program": "VASP 6.6.1, with our DFT code for the band gap and the permittivities, and pydefect 0.10.1 for the correction", "known_error": "This sort of defect wasn't checked systematically, but donors' levels deeper than 0.1 eV were 0.3 eV from measured ones on average, and anion vacancies' 0.5 eV; it binds localised holes less deeply than our study in r²SCAN, by up to 2 eV in the widest gaps."}, "notes": ["Charges from +3 to −3 were calculated, in a supercell of 64 atoms whose images lie 9.8 Å apart. There, at one mean-value k-point, away from Γ, VASP relaxed 46 defect structures with PBEsol, and then, with r²SCAN, the best at each charge that the defect held. A relaxation stops, often at its first step in the second functional, once it is predicted to gain under 4 meV more in the first or 8 meV in the second, and that gain is counted. One that runs out of steps may have up to 50 meV left. The size correction (after Kumagai and Oba) uses a static permittivity of 8.6 to 9.7 by axis.", "At a charge of −1 or above, the vacancy's holes can bond the anions around it in many ways. So further starting structures brought those anions together, or moved one towards the empty site. The most promising new structures, if any, were also relaxed in r²SCAN, and count where it finds them clearly lower. A still lower one isn't ruled out.", "The remaining notes are on the crystal's structure and ground state.", "The gap in r²SCAN is typically 20 to 30% too narrow, by our tests."], "caution": "Some of these results are doubtful; see the notes after them.", "structure": {"cell": {"a": 3.145, "b": 5.438, "c": 5.093}, "sites": [["Ga", "2a", 0, 0.1683, 0], ["Al", "2b", 0.5, 0.3342, 0.4995], ["N", "2a", 0, 0.1734, 0.385], ["N", "2b", 0.5, 0.3404, 0.8712]], "relaxed_in": "r²SCAN", "starting_structure": "an ordered model of a disordered alloy, made by putting other elements into a structure from the Materials Project or the Crystallography Open Database and relaxing it with the learned potential PET-OMat"}, "values": {"host_band_gap_eV": 4.38, "stable_charges": null, "transition_levels": [{"charges": "+3/-2", "above_valence_band_eV": null, "below_conduction_band_eV": null}, {"charges": "-2/-3", "above_valence_band_eV": 2.8, "below_conduction_band_eV": 1.58}]}, "ground_state": {"method": "r²SCAN", "program": "our DFT code", "energy_above_hull_meV_per_atom": 3, "magnetic_order": "none"}, "notes_on_the_results": {"notes": ["VASP then ran HSE06 on four of the defect's structures and on the perfect cell, with the atoms held. Those are the states that were stable in r²SCAN or might become so, and the hybrid hasn't tested any other charge. The valence-band top is the perfect cell's highest level, moved by r²SCAN's step from its k-point to the true top, and the gap of 4.4 eV is HSE06's by our DFT code.", "As the Fermi level rises through the gap, the defect's charge seems to go from +3 to −2, then −3. (+3/−2) isn't settled: at a charge of +2, no state was found that holds its electron, but with a calculated band mass of 0.26 free-electron masses that would be bound too tightly for a hydrogen-like model. The charge of +3 may not be stable at all, since the state at a charge of −1 may lie lower. The charge of −2 may not be stable at all, since the state at a charge of +1 may lie lower. (−2/−3) lies 2.80 eV above the valence-band top and 1.58 eV below the conduction-band bottom.", "Counting from the valence-band top, the study from r²SCAN's energies, in the same gap, has (+3/−2) unsettled at 1.18 eV; (−2/−3) at 3.06 eV. That study's energy at a charge of −2 isn't plain r²SCAN's, whose self-interaction tends to spread a carrier. The trapped hole's energy is taken from its orbital, as calculated in the same structure without that carrier. Not all of that study's levels are settled.", "At a charge of −3, its 4 nearest N (at first 1.95 Å away) move about 0.2 Å outwards. At a charge of −2, with one unpaired electron and 71% of the atoms' spin on one N, its 4 nearest N (at first 1.95 Å away) move about 0.15 Å outwards. At a charge of +3, one N atom nearby moves 2.1 Å, into the empty site, and then has 3 N at 1.54 Å.", "With self-interaction taken out, the study in r²SCAN traps a hole 3.06 eV from the valence-band top, at a charge of −2. Methods can differ by half an eV or more on such a carrier, even on one structure.", "These further numbers aren't settled. By HSE06's own states, at +3, −2 and −3, (+3/−2) lies 1.29 eV above the valence-band top.", "At a charge of +3 it has in effect become N on Ga's site beside a vacancy of N. No barrier to that change was calculated, so a plain vacancy may persist, with other levels. Only the nearest neighbours are listed, so longer bonds may be left out.", "HSE06 often makes so wide a gap too narrow, by a few tenths of an eV or, in the widest, by over 2 eV, so levels may lie further from one edge or both than is given, and one just inside the true gap may be missed."]}, "run_times": {"this_property": ["Our DFT code, r²SCAN single point (8 atoms, 108 k-points): 5 s on 4 vCPUs (AMD EPYC).", "Our DFT code, HSE06 single point (8 atoms, 72 k-points): 9 s on 16 vCPUs (AMD EPYC).", "Our DFT code, r²SCAN single point with band energies (8 atoms, 250 k-points, bands at 4 k-points): 7 s on 4 vCPUs (AMD EPYC).", "Our DFT code, r²SCAN DFPT Γ-point phonons, permittivity and Born charges with their ground state (8 atoms, 108 k-points, further k-points of its own for the field's response): 10 s on 16 vCPUs (AMD EPYC).", "pydefect, finite-size charge corrections, 60 runs: 2 to 4 s each on 4 vCPUs, summing to 2.2 min.", "Its runs, timed or not, include those on the perfect crystal, and the semilocal search for the defect's structures."]}}